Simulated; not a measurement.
{"material": "amorphous Be₀.₅Hf₀.₅O₀.₉₁N₀.₃₉ on GaN", "family": "amorphous insulators on GaN and silicon carbide", "design": {"channel": "GaN", "host": "Be", "guest": "Hf", "share": 0.5, "nitrogen": 0.3}, "what": "one cell of amorphous Be₀.₅Hf₀.₅O₀.₉₁N₀.₃₉", "formula": "Be26Hf26N20O48", "method": "Quenched from the melt with the learned potential PET-MAD, which also gave the vibrations, and relaxed with its cell in r²SCAN (our DFT code). The gap with vibrations is from one snapshot, so its difference from the gap at rest is noisy. A gap is at Γ. It passes over one filled level for every 20 anions, and up to as many empty ones that are spread over fewer than ten atoms. The optical permittivity is from r²SCAN in VASP.", "check_against_measurements": {"summary": "Barriers for holes were compared with 18 photoemission values from three groups, mostly of simple oxides on GaN. A change of insulator within one group's values was 0.63 eV off, against 1.03 eV for predicting no change, but among the metal oxides alone it was hardly better than predicting no change. Barriers for electrons failed the same check (1.6 eV off, no better than no change), and oxynitrides, the interface's own dipole and the other properties are unchecked.", "properties": {"barrier for holes": {"bar": "missed, with an error in a change of 0.63 eV, where 0.5 was allowed and predicting no change gives 1.03", "least_change_taken_as_resolved": "0.65 eV"}}, "failed": {"barrier for electrons": "an error in a change of 1.63 eV, against a bar of 0.50 and 1.60 for predicting no change"}}, "known_limit": "Against 12 measured cases on GaN and SiC, ten of this method's conduction edges were within about 0.8 eV, as often high as low. MgO's was about 3 eV too low, and that of an oxide of Al and Ti 1.5 eV too high. So a change in the barrier for electrons between insulators was no better than predicting none.", "caveats": ["By our own rule, a cell is partly crystallised if its cations' strongest Bragg peak is over half a perfect crystal's. Glassy ones have 0.15 to 0.4 of it, and some lie between.", "The hybrid's gaps of these glasses can miss those of real films by about 2 eV either way. Silica's is 9.9 eV against a measured 8.9 (Afanas'ev and Stesmans, 2000), and MgO's barriers on GaN are 2.3 eV for holes and 0.1 for electrons, against a measured 1.2 and 2.8 (Supardan and colleagues, 2019)."], "quench_ps": 14.7, "partly_crystallised": false, "density_g_cm3": 7.257, "optical_permittivity_zz": 4.341, "gap_ev": {"r2scan": 3.464, "hse06": 4.313, "dielectric_dependent_pbe0": 4.903, "dielectric_dependent_pbe0_with_vibrations": 4.703}, "cations": {"Be": {"anions_around": 3.577, "median_bond_angstrom": 1.645}, "Hf": {"anions_around": 6.038, "median_bond_angstrom": 2.151}}, "largest_force_left_ev_angstrom": 0.042, "structure_from_learned_potential": {"lattice_angstrom": [[11.103, 0.0, 0.0], [0.0, 11.103, 0.0], [0.0, 0.0, 11.103]], "sites_fractional": [["Be", 0.0785, 0.7312, 0.8121], ["N", 0.219, 0.4208, 0.3876], ["Be", 0.5483, 0.4506, 0.6119], ["O", 0.8749, 0.5823, 0.1623], ["N", 0.6815, 0.3875, 0.0086], ["N", 0.9588, 0.0296, 0.6095], ["O", 0.2504, 0.4706, 0.9459], ["Be", 0.0623, 0.4234, 0.6545], ["O", 0.4737, 0.5137, 0.7159], ["Be", 0.7457, 0.8055, 0.9714], ["N", 0.2064, 0.018, 0.9527], ["Hf", 0.3265, 0.3813, 0.7919], ["N", 0.9607, 0.0933, 0.8799], ["N", 0.3396, 0.3492, 0.1215], ["Hf", 0.371, 0.9942, 0.6124], ["N", 0.551, 0.4486, 0.22], ["O", 0.5001, 0.872, 0.2291], ["N", 0.5174, 0.5534, 0.9898], ["O", 0.9672, 0.3496, 0.4018], ["O", 0.6736, 0.4095, 0.6637], ["O", 0.3857, 0.2652, 0.3768], ["O", 0.4891, 0.3206, 0.8603], ["O", 0.8815, 0.0545, 0.3834], ["O", 0.8419, 0.3209, 0.8331], ["O", 0.8597, 0.7903, 0.2997], ["Be", 0.7494, 0.6954, 0.784], ["Hf", 0.2404, 0.2771, 0.2743], ["O", 0.0658, 0.9173, 0.3172], ["Be", 0.4987, 0.1777, 0.8549], ["Be", 0.5802, 0.8121, 0.5249], ["Hf", 0.8234, 0.9292, 0.5068], ["Hf", 0.3796, 0.5411, 0.1192], ["Hf", 0.5269, 0.3139, 0.0798], ["O", 0.171, 0.4905, 0.7344], ["Hf", 0.5959, 0.9654, 0.7876], ["O", 0.2029, 0.0577, 0.6903], ["Be", 0.8186, 0.3651, 0.6927], ["Hf", 0.9202, 0.6312, 0.5765], ["O", 0.2781, 0.6424, 0.5547], ["O", 0.578, 0.2258, 0.5344], ["Hf", 0.5003, 0.7466, 0.965], ["Be", 0.3844, 0.7801, 0.2177], ["Be", 0.2075, 0.2209, 0.6687], ["O", 0.0781, 0.5221, 0.5338], ["Hf", 0.8361, 0.115, 0.7414], ["O", 0.1788, 0.53, 0.1502], ["N", 0.7718, 0.5761, 0.8656], ["N", 0.6677, 0.7405, 0.0752], ["Hf", 0.2706, 0.166, 0.0252], ["O", 0.7217, 0.3659, 0.418], ["Be", 0.8901, 0.4881, 0.8394], ["O", 0.9664, 0.8054, 0.5032], ["O", 0.0074, 0.4553, 0.9198], ["O", 0.0869, 0.2849, 0.6162], ["Be", 0.1331, 0.5214, 0.8783], ["Be", 0.1344, 0.8207, 0.2304], ["Be", 0.7013, 0.2969, 0.5525], ["Hf", 0.0396, 0.6297, 0.0957], ["Be", 0.7929, 0.3135, 0.9705], ["Be", 0.8474, 0.4232, 0.4058], ["N", 0.4732, 0.1009, 0.7308], ["O", 0.4833, 0.4406, 0.4853], ["Hf", 0.5636, 0.2874, 0.3562], ["Be", 0.2057, 0.4021, 0.0676], ["Be", 0.0841, 0.4148, 0.4419], ["O", 0.0774, 0.6996, 0.675], ["O", 0.5576, 0.6714, 0.5207], ["Hf", 0.6846, 0.8307, 0.2381], ["O", 0.8626, 0.5659, 0.4183], ["N", 0.2094, 0.2401, 0.8449], ["O", 0.0827, 0.6918, 0.3032], ["N", 0.4934, 0.8611, 0.6353], ["N", 0.6967, 0.0984, 0.8748], ["O", 0.514, 0.9322, 0.9626], ["N", 0.8795, 0.2419, 0.0576], ["O", 0.7308, 0.9834, 0.6563], ["O", 0.3692, 0.727, 0.0837], ["O", 0.0758, 0.8054, 0.102], ["Hf", 0.0434, 0.9452, 0.9769], ["Hf", 0.2484, 0.9982, 0.3547], ["N", 0.3387, 0.291, 0.6256], ["Hf", 0.4251, 0.6862, 0.6542], ["Hf", 0.2271, 0.6019, 0.3777], ["Hf", 0.6893, 0.5561, 0.1043], ["O", 0.3171, 0.091, 0.1972], ["O", 0.3941, 0.0407, 0.4476], ["Hf", 0.8063, 0.0691, 0.0204], ["Hf", 0.972, 0.1869, 0.5006], ["O", 0.8554, 0.8901, 0.9848], ["O", 0.9232, 0.4748, 0.69], ["O", 0.1377, 0.1496, 0.3734], ["O", 0.4545, 0.1519, 0.9933], ["O", 0.9767, 0.0528, 0.1468], ["O", 0.6852, 0.6416, 0.2864], ["O", 0.0628, 0.8665, 0.8127], ["O", 0.2682, 0.8443, 0.2628], ["O", 0.6666, 0.8704, 0.4322], ["Be", 0.9699, 0.011, 0.2793], ["Be", 0.1652, 0.5929, 0.6304], ["O", 0.0925, 0.6531, 0.9196], ["N", 0.3862, 0.6341, 0.2938], ["Hf", 0.0178, 0.2694, 0.9277], ["N", 0.5722, 0.1883, 0.2046], ["Be", 0.4715, 0.2125, 0.628], ["O", 0.2234, 0.9014, 0.5223], ["Be", 0.194, 0.0908, 0.8265], ["Be", 0.8347, 0.6422, 0.2972], ["Hf", 0.0839, 0.9034, 0.6348], ["Be", 0.9915, 0.7973, 0.3567], ["N", 0.1197, 0.2649, 0.0998], ["N", 0.8312, 0.2448, 0.6047], ["O", 0.3939, 0.7255, 0.8208], ["O", 0.6934, 0.9893, 0.1481], ["O", 0.7955, 0.7223, 0.656], ["Be", 0.3497, 0.3532, 0.4873], ["Hf", 0.6213, 0.4694, 0.8524], ["O", 0.6701, 0.7963, 0.8456], ["Hf", 0.539, 0.5688, 0.3657], ["Be", 0.99, 0.1951, 0.1348], ["Hf", 0.509, 0.0297, 0.13]]}, "structure_after_r2scan": {"lattice_angstrom": [[11.029, -0.132, 0.036], [-0.132, 11.322, -0.059], [0.036, -0.059, 10.856]], "sites_fractional": [["Be", 0.0846, 0.7329, 0.8116], ["N", 0.231, 0.4083, 0.397], ["Be", 0.555, 0.4473, 0.6134], ["O", 0.8739, 0.5887, 0.164], ["N", 0.6825, 0.3912, 0.0121], ["N", 0.9556, 0.0312, 0.5991], ["O", 0.2539, 0.4721, 0.9543], ["Be", 0.0666, 0.4294, 0.6569], ["O", 0.4788, 0.5126, 0.7164], ["Be", 0.7402, 0.8126, 0.9657], ["N", 0.1963, 0.0214, 0.9461], ["Hf", 0.3324, 0.382, 0.792], ["N", 0.977, 0.1061, 0.8662], ["N", 0.34, 0.3451, 0.1194], ["Hf", 0.3649, 0.9954, 0.6152], ["N", 0.5481, 0.449, 0.22], ["O", 0.4936, 0.8691, 0.2252], ["N", 0.5199, 0.5577, 0.9863], ["O", 0.975, 0.3476, 0.3982], ["O", 0.6817, 0.4101, 0.6651], ["O", 0.3935, 0.259, 0.3777], ["O", 0.4946, 0.3178, 0.8602], ["O", 0.8771, 0.0557, 0.3736], ["O", 0.8482, 0.3386, 0.8436], ["O", 0.8524, 0.7952, 0.3127], ["Be", 0.7487, 0.6922, 0.7883], ["Hf", 0.247, 0.2705, 0.2761], ["O", 0.0608, 0.9149, 0.3137], ["Be", 0.5185, 0.1748, 0.8535], ["Be", 0.5716, 0.8181, 0.5254], ["Hf", 0.8238, 0.9255, 0.4962], ["Hf", 0.381, 0.5358, 0.1167], ["Hf", 0.5272, 0.3113, 0.0767], ["O", 0.1774, 0.4921, 0.7365], ["Hf", 0.5917, 0.9625, 0.7839], ["O", 0.191, 0.0662, 0.6875], ["Be", 0.8267, 0.3663, 0.6979], ["Hf", 0.9266, 0.6296, 0.5774], ["O", 0.2824, 0.6373, 0.5495], ["O", 0.5835, 0.2292, 0.5357], ["Hf", 0.4961, 0.7466, 0.9666], ["Be", 0.3774, 0.774, 0.2181], ["Be", 0.2085, 0.2229, 0.6692], ["O", 0.083, 0.5204, 0.5306], ["Hf", 0.8379, 0.1091, 0.736], ["O", 0.175, 0.524, 0.1665], ["N", 0.776, 0.581, 0.8789], ["N", 0.6685, 0.7445, 0.0733], ["Hf", 0.2692, 0.1662, 0.0123], ["O", 0.735, 0.3592, 0.417], ["Be", 0.8929, 0.4911, 0.8508], ["O", 0.966, 0.8063, 0.5089], ["O", 0.0116, 0.47, 0.9409], ["O", 0.0947, 0.2972, 0.5984], ["Be", 0.1435, 0.5277, 0.8816], ["Be", 0.1287, 0.8156, 0.2278], ["Be", 0.7092, 0.297, 0.5528], ["Hf", 0.0412, 0.6216, 0.0929], ["Be", 0.7927, 0.3166, 0.9787], ["Be", 0.8587, 0.4232, 0.3995], ["N", 0.4766, 0.0991, 0.7281], ["O", 0.4925, 0.4385, 0.4854], ["Hf", 0.5717, 0.2908, 0.3545], ["Be", 0.2051, 0.3968, 0.0743], ["Be", 0.0981, 0.3912, 0.465], ["O", 0.0852, 0.6979, 0.6737], ["O", 0.5569, 0.6793, 0.52], ["Hf", 0.6761, 0.8334, 0.2383], ["O", 0.8646, 0.5639, 0.4157], ["N", 0.2014, 0.2469, 0.8425], ["O", 0.0781, 0.6934, 0.3027], ["N", 0.4835, 0.8624, 0.639], ["N", 0.6916, 0.107, 0.8747], ["O", 0.5124, 0.9299, 0.9623], ["N", 0.8784, 0.2418, 0.062], ["O", 0.7336, 0.9721, 0.6577], ["O", 0.3626, 0.717, 0.0832], ["O", 0.0656, 0.8007, 0.0975], ["Hf", 0.0385, 0.9426, 0.9823], ["Hf", 0.2454, 0.9937, 0.3516], ["N", 0.3441, 0.2893, 0.6275], ["Hf", 0.4243, 0.6832, 0.6542], ["Hf", 0.2166, 0.5851, 0.3703], ["Hf", 0.6917, 0.563, 0.1015], ["O", 0.3191, 0.0876, 0.1939], ["O", 0.3919, 0.0389, 0.4472], ["Hf", 0.7971, 0.0748, 0.0267], ["Hf", 0.9695, 0.1856, 0.4888], ["O", 0.8446, 0.9062, 0.9731], ["O", 0.9308, 0.4771, 0.6961], ["O", 0.1344, 0.1427, 0.3696], ["O", 0.4549, 0.1485, 0.9901], ["O", 0.975, 0.0525, 0.1408], ["O", 0.6812, 0.6462, 0.2865], ["O", 0.048, 0.8616, 0.814], ["O", 0.2633, 0.8445, 0.2554], ["O", 0.6569, 0.879, 0.4329], ["Be", 0.9708, 0.0097, 0.2752], ["Be", 0.1703, 0.5938, 0.6295], ["O", 0.1101, 0.6574, 0.9185], ["N", 0.3811, 0.6318, 0.2954], ["Hf", 0.0173, 0.2805, 0.9297], ["N", 0.5779, 0.1887, 0.1996], ["Be", 0.4742, 0.2103, 0.6267], ["O", 0.2182, 0.901, 0.522], ["Be", 0.1447, 0.1001, 0.8259], ["Be", 0.8293, 0.6461, 0.3013], ["Hf", 0.0786, 0.9095, 0.6364], ["Be", 0.9895, 0.7965, 0.3592], ["N", 0.1201, 0.2636, 0.1002], ["N", 0.8367, 0.2442, 0.6114], ["O", 0.3867, 0.7203, 0.8231], ["O", 0.6892, 0.9902, 0.1525], ["O", 0.7943, 0.7043, 0.6573], ["Be", 0.3533, 0.3508, 0.4853], ["Hf", 0.6271, 0.4706, 0.8525], ["O", 0.6641, 0.7923, 0.8395], ["Hf", 0.5338, 0.5701, 0.3669], ["Be", 0.9909, 0.1945, 0.1358], ["Hf", 0.501, 0.0313, 0.1312]]}, "run_times": ["r²SCAN and HSE06 on the channel's crystal in our DFT code (4 atoms): 11 s on 16 vCPUs (Intel Xeon).", "melt, quench and vibrations of the glass with PET-MAD, 6 runs (120 atoms): 2,384 to 2,789 s each on 4 vCPUs (AMD EPYC).", "r²SCAN relaxation of the glass in our DFT code, 6 runs (120 atoms): 161 to 2,088 s each on 16 vCPUs (AMD EPYC, Intel Xeon).", "levels of the glass in our DFT code, once with HSE06 and twice with dielectric-dependent PBE0, 6 runs (120 atoms): 482 to 999 s each on 16 vCPUs (AMD EPYC, Intel Xeon).", "melt and quench of the insulator on the channel with PET-MAD, 10 runs (305 atoms): 638 to 2,749 s each on 16 vCPUs (AMD EPYC, Intel Xeon).", "r²SCAN relaxation of the stack in our DFT code, 10 runs (395 atoms): 361 to 945 s each on 16 vCPUs (AMD EPYC, Intel Xeon)."]}